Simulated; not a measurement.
{"formula": "Rb2U3WO12", "space_group": "C2/m", "property": "orbital make-up of the electronic states", "method": {"name": "r²SCAN+U (U = 1 eV on uranium and 3 eV on W), with Löwdin's projections of the states", "program": "dft", "known_error": "We haven't tested it with a U on an f shell, and without a U another choice of orbitals often changes a share by 10 to 60% of itself, and typically moves a centre by 0.1 eV, or by 0.3 for an early metal's d and 0.7 for a metal's p."}, "notes": ["The DFT code projects the states on free atoms' orbitals, made orthogonal by Löwdin's method, and our own script averages over energy, so counts and shares are approximate.", "A shell's centre is the mean energy of the middle 80% of its filled states, over all its element's atoms, and its marks are the means around their 10% and 90% points. Its count includes its share of the bonds, so a formally empty shell has one too.", "What a shell has below the lowest energy that is counted, as in the 2s bands of N, O and F, is left out, so its count can be short.", "Energies are from the valence-band top, and states are counted down to −12 eV, or −17 for Rb 4p. A shell may have gaps between its marks, so its centre is a mean and needn't be a level. Weight in a distant band can pull a mark far out, and the centre too.", "The U lowers the filled states of the shell that it acts on and raises the empty ones, so these figures depend on its size.", "In reality the 5f states of U are much changed by spin–orbit coupling and by correlation, which are left out, so their figures are only a rough guide.", "The shares of the highest filled and the lowest empty state are means over any states that are degenerate with them. Those within 0.3 eV can differ, since a flatter band nearby can outweigh that state.", "The rest of the states lies in shells that aren't named, such as most elements' outer s, or in no orbital, as between the atoms. Most metals' empty p shells aren't projected on, so their neighbours' counts and shares take in part of that weight.", "The d shell of U is wide enough to take in part of the neighbours' states, so its weight in the filled states can be too high.", "These states are calculated without spin–orbit coupling, which would split Rb 4p and W 5d.", "The remaining notes are on the crystal's structure and ground state.", "The ground state's moments on uranium are the spins alone, without the orbital moments that spin–orbit coupling brings. The real moments on uranium, and their order, may be quite different, or they may vanish.", "In our tests on UO₂, CeO₂ and CeF₃, the gap in r²SCAN+U was about 1 to 3 eV too narrow (against the measured gaps in Chen and Kaltsoyannis, J. Phys. Chem. C 126, 11426, 2022; Lukens et al., Chemical Science, 2023; and Itoh et al., Journal of Luminescence, 2009).", "With spin–orbit coupling a gap in r²SCAN+U is usually too narrow, so it needn't be nearer the real one than the gap without.", "r²SCAN+U can choose the wrong magnetic order, or give one to a crystal that really has none.", "With a U, an order of the d orbitals can distort a crystal far more than it really does."], "caution": "The crystal's structure or ground state is in some doubt; see the notes after the results.", "structure": {"cell": {"a": 13.2, "b": 7.8, "c": 7.732, "beta": 123.62}, "sites": [["Rb", "4i", 0.3862, 0, 0.1597], ["U", "2a", 0, 0, 0], ["U", "4f", 0.25, 0.25, 0.5], ["W", "2c", 0, 0, 0.5], ["O", "4i", 0.0543, 0, 0.7859], ["O", "4i", 0.3249, 0, 0.5638], ["O", "8j", 0.1165, 0.1757, 0.5608], ["O", "8j", 0.1256, 0.1869, 0.1711]], "relaxed_in": "r²SCAN+U (U = 1 eV on uranium and 3 eV on W)", "starting_structure": "a calculated one from the Alexandria database"}, "values": {"filled_shells": {"Rb 4p": {"electrons_per_atom": 6.0, "centre_eV": -10.53, "lower_mark_eV": -10.6, "upper_mark_eV": -10.5}, "U 6d": {"electrons_per_atom": 1.6, "centre_eV": -3.97, "lower_mark_eV": -5.4, "upper_mark_eV": -2.5}, "U 5f": {"electrons_per_atom": 2.5, "centre_eV": -1.97, "lower_mark_eV": -3.8, "upper_mark_eV": 0.0}, "W 5d": {"electrons_per_atom": 2.9, "centre_eV": -5.05, "lower_mark_eV": -6.1, "upper_mark_eV": -3.7}, "O 2p": {"electrons_per_atom": 4.7, "centre_eV": -2.97, "lower_mark_eV": -5.0, "upper_mark_eV": -1.4}}, "shares_within_0.3_eV_of_the_valence_band_top_percent": {"U 5f": 99}, "shares_within_0.3_eV_of_the_conduction_band_bottom_percent": {"U 5f": 93, "W 5d": 4, "O 2p": 2, "U 6d": 1, "the rest": 1}, "shares_of_the_highest_filled_state_percent": {"U 5f": 99}, "shares_of_the_lowest_empty_state_percent": {"U 5f": 99}}, "ground_state": {"method": "r²SCAN+U", "program": "dft", "energy_above_hull_meV_per_atom": 47, "magnetic_order": "antiferromagnetic"}, "notes_on_the_results": {"notes": ["The highest energy at which Rb 4p holds most of the states is −10.46 eV, and the next band begins 4.10 eV above that.", "The remaining notes are on the crystal's structure and ground state.", "The crystal's relaxation began in space group R-3m with 18 atoms in the primitive cell, and didn't keep that symmetry.", "The electrons with a U may settle in several states, and this is the lowest that a search found in this cell.", "The ground state's band edges weren't searched for again with spin–orbit coupling, so its gap with that may be too wide."]}, "run_times": {"this_property": ["r²SCAN+U single point with density of states (36 atoms, 48 k-points, 405-point k-mesh for the density of states, spin-polarised): 7.7 min on 16 vCPUs (Intel Xeon)."]}}